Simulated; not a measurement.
{"material": "amorphous Al₅₁Si₃₆B₁₃ oxide", "family": "silicate glasses and oxynitrides", "design": {"base": "Al", "second": "Si", "second_percent": 36, "third": "B", "third_percent": 13, "fourth": null, "fourth_percent": 0, "nitrogen": 0}, "nominal_atomic_percent": {"Al": 19.03, "B": 4.85, "O": 62.69, "Si": 13.43}, "method": "One cell of this glass, which learned potentials quenched from the melt and DFT then relaxed. One cell's values scatter about the glass's. Springs kept the hot anions from pairing. So fast a quench leaves more disorder than a real glass has, and the composition may really crystallise or unmix. VASP then calculated the cells in r²SCAN+rVV10 at one k-point, without spin. A cell counts as relaxed if no force is over 0.15 eV/Å. A learned potential proposes how the ions follow a strain or a field, and directions in which it slides are pinned. That can leave one cell's modulus a fifth too high. The moduli are Voigt's averages, an upper bound. Neighbours are counted within 1.32 times the cation's usual distance to its three nearest anions, and their means are over the cations. The mean bond length averages each kind of bond's median. The formation energy is from the elements' crystals and molecules, whose runs had their own cutoff and k-meshes, with no correction. The electrons' responses are plain r²SCAN's. The spectrum is of independent electrons on a finer mesh, with the empty bands raised by HSE06's shift. Tauc's line is fitted where α is 30,000 to 200,000 per cm, and no gap is given where it ends well below the cells' lowest transitions. The index is at 633 nm, from ε∞ in a finite field, with that spectrum's dispersion.", "check_against_measurements": {"summary": "Against measurements on dense films and bulk glasses of oxides and oxynitrides, this method's mean error, and its root-mean-square error in a change, were: density 1% low and 5% (45 cases); Young's modulus 18% low and 21% (29 cases); index 1% high and 3% (34 cases); dielectric constant κ 3% low and 37% (76 cases); Tauc gap 13% low and 23% (31 cases, and 1 with no value). Over amorphous materials of all sorts, they were 1% high and 2% for 50 bond lengths, and 1% high and 13% for 53 coordination numbers. No formation energy or thermal conductivity was compared.", "properties": {"density": {"bar": "met", "least_change_taken_as_resolved": "12%"}, "Young's modulus": {"bar": "missed, with an error in a change of 21% (23% among films), against a bar of 11% and 64% for predicting no change", "least_change_taken_as_resolved": "26%"}, "refractive index": {"bar": "missed, with an error in a change of 4.1% among films, against a bar of 3.5% and 19% for predicting no change", "least_change_taken_as_resolved": "7%"}, "dielectric constant κ": {"bar": "missed, with an error in a change of 37% (45% among films), against a bar of 15% and 90% for predicting no change", "least_change_taken_as_resolved": "57%"}, "Tauc gap": {"bar": "missed, with an error in a change of 23%, against a bar of 9% and 39% for predicting no change", "least_change_taken_as_resolved": "26%"}, "mean bond length": {"bar": "missed, with an error in a change of 2.7% among films, against a bar of 2% and 22% for predicting no change", "least_change_taken_as_resolved": "4%"}, "mean coordination number": {"bar": "missed, with an error in a change of 13% (15% among films), against a bar of 10% and 69% for predicting no change", "least_change_taken_as_resolved": "17%"}}}, "atoms_in_the_cell": {"Al": 19, "B": 5, "O": 62, "Si": 13}, "density_g_per_cm3": 2.726, "youngs_modulus_gpa": 107.919, "mean_coordination": 4.189, "mean_bond_length_angstrom": 1.71, "formation_energy_ev_per_atom": -2.989, "bulk_modulus_gpa": 73.877, "shear_modulus_gpa": 42.943, "failures": [], "structure_from_the_learned_potential": {"cubic_cell_side_angstrom": 10.575, "positions_angstrom": {"Al": [[6.684, 8.215, 6.819], [2.317, 4.632, 4.953], [8.414, 1.94, 9.355], [1.972, 3.483, 7.709], [7.614, 2.91, 6.275], [2.194, 0.839, 1.451], [6.852, 4.125, 8.966], [6.946, 10.326, 0.488], [3.613, 7.488, 7.245], [9.137, 9.771, 8.779], [4.12, 4.59, 2.822], [0.304, 6.141, 6.199], [9.411, 9.165, 5.832], [2.497, 7.387, 3.991], [0.946, 8.734, 1.609], [5.136, 8.33, 4.688], [5.518, 5.394, 5.628], [1.208, 9.417, 6.959], [3.196, 6.547, 0.052]], "B": [[10.354, 0.718, 2.962], [4.47, 5.541, 8.336], [10.136, 3.687, 5.231], [7.166, 5.58, 1.737], [5.589, 2.193, 0.096]], "O": [[5.863, 5.692, 2.288], [3.317, 9.753, 9.539], [10.359, 9.969, 2.616], [9.24, 0.95, 8.048], [6.67, 2.661, 10.032], [6.043, 9.556, 5.565], [0.726, 3.301, 4.562], [8.002, 5.294, 9.464], [9.32, 2.914, 10.487], [7.838, 4.403, 1.642], [3.554, 6.367, 8.927], [10.002, 7.972, 1.411], [1.708, 4.873, 6.656], [6.714, 4.224, 5.764], [8.533, 9.125, 4.364], [10.331, 3.723, 2.195], [7.831, 3.042, 8.0], [0.73, 2.325, 7.465], [7.689, 6.76, 1.301], [3.669, 0.656, 2.284], [9.086, 1.039, 3.322], [2.178, 8.248, 7.942], [5.027, 8.522, 7.744], [1.443, 10.113, 0.52], [2.438, 0.062, 6.79], [5.224, 4.63, 8.906], [4.774, 0.589, 7.951], [4.594, 7.4, 0.622], [7.105, 1.312, 5.915], [9.384, 2.579, 5.793], [4.922, 3.035, 2.569], [4.134, 4.792, 4.677], [0.411, 9.57, 8.752], [6.062, 0.749, 3.54], [2.21, 3.861, 9.365], [4.476, 5.881, 7.0], [1.816, 7.736, 0.028], [7.656, 9.666, 1.89], [1.455, 6.181, 4.664], [9.936, 6.22, 7.712], [5.926, 9.666, 9.872], [8.313, 9.137, 7.239], [9.758, 4.92, 5.429], [0.243, 8.122, 6.06], [6.108, 7.081, 5.409], [5.358, 8.402, 2.993], [4.425, 1.035, 5.402], [3.519, 7.956, 5.395], [4.294, 2.523, 10.479], [5.91, 1.178, 1.042], [3.382, 4.895, 0.859], [10.48, 0.039, 6.081], [8.304, 0.213, 10.045], [2.426, 3.968, 3.184], [7.261, 6.823, 7.656], [2.001, 8.59, 2.924], [3.632, 6.45, 2.884], [2.004, 2.592, 1.096], [8.891, 7.726, 9.631], [9.937, 5.566, 0.486], [3.341, 2.654, 7.049], [0.955, 1.417, 2.829]], "Si": [[1.078, 3.142, 2.853], [10.172, 1.471, 6.832], [5.034, 1.451, 2.508], [9.338, 4.121, 0.95], [3.654, 1.104, 6.834], [5.946, 0.573, 5.156], [4.942, 7.14, 2.135], [2.983, 3.492, 0.106], [4.762, 9.788, 8.811], [8.571, 6.459, 8.483], [9.142, 6.987, 0.556], [8.687, 9.959, 3.026], [1.84, 9.052, 9.562]]}}, "structure_relaxed_by_dft": {"cubic_cell_side_angstrom": 10.542, "positions_angstrom": {"Al": [[6.662, 8.187, 6.797], [2.303, 4.629, 4.92], [8.393, 1.925, 9.315], [1.956, 3.504, 7.687], [7.609, 2.912, 6.242], [2.182, 0.815, 1.481], [6.843, 4.108, 8.943], [6.928, 10.288, 0.478], [3.589, 7.439, 7.221], [9.109, 9.732, 8.758], [4.119, 4.593, 2.804], [0.315, 6.138, 6.178], [9.382, 9.127, 5.815], [2.472, 7.384, 3.969], [0.931, 8.711, 1.602], [5.114, 8.308, 4.67], [5.511, 5.379, 5.593], [1.217, 9.395, 6.929], [3.171, 6.52, 0.047]], "B": [[10.318, 0.72, 2.972], [4.462, 5.511, 8.313], [10.127, 3.677, 5.213], [7.125, 5.55, 1.743], [5.554, 2.162, 0.069]], "O": [[5.817, 5.676, 2.285], [3.312, 9.73, 9.525], [10.313, 9.941, 2.589], [9.214, 0.944, 8.012], [6.636, 2.618, 9.961], [6.015, 9.533, 5.555], [0.769, 3.302, 4.563], [7.982, 5.282, 9.455], [9.285, 2.88, 10.474], [7.79, 4.366, 1.659], [3.521, 6.331, 8.888], [9.972, 7.916, 1.442], [1.723, 4.899, 6.638], [6.705, 4.206, 5.694], [8.501, 9.08, 4.353], [10.279, 3.679, 2.223], [7.844, 3.06, 7.963], [0.72, 2.35, 7.415], [7.647, 6.73, 1.302], [3.663, 0.646, 2.301], [9.044, 1.036, 3.333], [2.174, 8.23, 7.921], [4.999, 8.485, 7.709], [1.42, 10.093, 0.511], [2.438, 0.078, 6.766], [5.218, 4.61, 8.901], [4.774, 0.594, 7.93], [4.58, 7.377, 0.588], [7.099, 1.306, 5.923], [9.363, 2.561, 5.74], [4.912, 3.035, 2.548], [4.114, 4.799, 4.654], [0.405, 9.548, 8.714], [6.069, 0.757, 3.533], [2.161, 3.844, 9.354], [4.488, 5.853, 6.977], [1.8, 7.711, 0.04], [7.631, 9.626, 1.874], [1.434, 6.174, 4.625], [9.925, 6.209, 7.698], [5.928, 9.618, 9.823], [8.283, 9.106, 7.22], [9.737, 4.905, 5.424], [0.253, 8.09, 6.04], [6.094, 7.063, 5.378], [5.329, 8.397, 2.977], [4.422, 1.067, 5.385], [3.5, 7.922, 5.376], [4.256, 2.49, 10.43], [5.881, 1.159, 1.03], [3.379, 4.876, 0.852], [10.455, 0.032, 6.052], [8.289, 0.208, 10.015], [2.423, 3.99, 3.152], [7.242, 6.787, 7.623], [1.988, 8.611, 2.923], [3.596, 6.457, 2.851], [1.991, 2.579, 1.127], [8.87, 7.702, 9.613], [9.904, 5.527, 0.515], [3.337, 2.67, 7.062], [0.965, 1.399, 2.852]], "Si": [[1.1, 3.123, 2.828], [10.141, 1.469, 6.796], [5.032, 1.449, 2.501], [9.296, 4.082, 0.976], [3.652, 1.122, 6.822], [5.94, 0.582, 5.148], [4.914, 7.139, 2.109], [2.963, 3.473, 0.11], [4.749, 9.749, 8.777], [8.551, 6.437, 8.462], [9.106, 6.951, 0.569], [8.65, 9.923, 3.019], [1.83, 9.028, 9.531]]}}, "run_times": ["melt and quench on the learned potential PET-MAD-S 1.6 (with VASP's single points, to correct its pressure), 6 runs (99 to 102 atoms): 13,085 to 13,362 s each on 4 vCPUs (AMD EPYC).", "r²SCAN+rVV10 relaxation in VASP, 6 runs (99 to 102 atoms): 189 to 662 s each on 16 vCPUs (AMD EPYC, Intel Xeon).", "r²SCAN response to a field in VASP, 4 runs (99 to 102 atoms): 517 to 1,434 s each on 16 vCPUs (AMD EPYC, Intel Xeon).", "r²SCAN+rVV10 force constants in VASP, 4 runs (99 to 102 atoms): 348 to 772 s each on 16 vCPUs (AMD EPYC, Intel Xeon).", "r²SCAN+rVV10 elastic constants in VASP, 6 runs (99 to 102 atoms): 638 to 885 s each on 16 vCPUs (AMD EPYC, Intel Xeon).", "HSE06 levels in VASP, 4 runs (99 to 102 atoms): 120 to 192 s each on 16 vCPUs (AMD EPYC).", "r²SCAN optical spectrum in VASP, 4 runs (99 to 102 atoms): 402 to 1,094 s each on 16 vCPUs (AMD EPYC, Intel Xeon).", "r²SCAN response to a field in VASP (again, by damped steps, as the Born charges had missed their sum rule), 2 runs (99 to 102 atoms): 1,635 to 2,308 s each on 16 vCPUs (AMD EPYC)."]}